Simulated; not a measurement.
{"material": "amorphous SiO₂/largely crystalline HfO₂ with an oxide layer of 50% Be and 50% Ce", "family": "dipole layers between amorphous silica and largely crystalline hafnia", "design": {"dopant": "Be", "codopant": "Ce", "share": 50}, "added_cations_1e14_per_cm2": {"Be": 3.63, "Ce": 3.63}, "method": "Learned potentials made this structure. NEP89 quenched the two films, and PET-MAD relaxed them, and then, with every mass set to 25 u, melted the middle of the stack at 5000 K, held it at 3200 K for 4.5 ps, cooled it to 1400 K in 9 ps and then to 100 K, and relaxed it. r²SCAN at 500 eV (PAW, Γ point, dipole correction) then relaxed it for up to 12 steps, towards 0.12 eV/Å. Atoms tagged 0 stayed where the potentials put them, and those tagged 2 moved as one body. The undoped stacks' and crystalline oxides' values were calculated beforehand in the DFT code, with the same PAW files. A threshold shift is the vacuum step of a blank, which is the same stack with a layer of HfO₂, less this stack's.", "check_against_measurements": "This method missed its check: for six elements, differences between mean shifts were 0.32 V off, where 0.25 was allowed and predicting no change gives 0.44. That supports a large change's direction, and not its size. The other quantities are unchecked. No measured shift was compared for Be. No measured shift was compared for Ce.", "limits": "There is no silicon channel, gate metal or fixed charge, and the layer was put at the interface by hand. The potentials have no explicit long-range electrostatics. PET-MAD's energies favour large dipoles more than r²SCAN's do, so it probably exaggerates differences between layers. The slab's free faces can set its gap. The melt's height is fixed by an assumed volume for each oxide, which the added thickness mostly repeats.", "note": "This is one small glass. Its step scatters from glass to glass by 0.6 to 1.2 V, depending on the layer, so only the mean of many is a prediction. A state's shares are as the DFT code divides it among the atoms, and another division would give other shares.", "zero_of_the_shifts": "The blank only adds HfO₂ to HfO₂, which should shift nothing, yet its vacuum step lies 0.26 ± 0.05 V from that of the stack with no layer, for an unknown cause. So the zero of these shifts is unsure by about that much, and those from the blank were mostly more negative than the measured ones.", "threshold_shift_of_all_cells_V": {"mean": -0.338, "standard_error": 0.061, "cells": 125, "mean_from_the_stack_with_no_layer": -0.088}, "r2SCAN": {"vacuum_step_hafnia_less_silica_eV": -1.222, "slab_gap_eV": 1.034, "highest_filled_state_shares": {"O": 0.95, "Si": 0.01, "Hf": 0.03, "Ce": 0.01, "Be": 0.0}, "lowest_empty_state_shares": {"O": 0.04, "Si": 0.0, "Hf": 0.0, "Ce": 0.96, "Be": 0.0}, "threshold_shift_V": -0.554, "largest_force_left_eV_per_angstrom": 0.078, "dopants": {"Be": {"effective_coordination_number": 3.46, "oxygen_bond_angstrom": 1.616, "share_of_its_oxygens_on_Si": 0.33, "share_of_its_oxygens_on_Hf": 0.58}, "Ce": {"effective_coordination_number": 4.27, "oxygen_bond_angstrom": 2.191, "share_of_its_oxygens_on_Si": 0.45, "share_of_its_oxygens_on_Hf": 0.55}}, "Si_O_Si_bridges": 40, "oxygens_on_one_Si": 16, "O_O_bonds": 0}, "structure_from_the_learned_potentials": {"cell_angstrom": [10.5, 10.5, 29.0], "elements": "O O Si O Si Si Si O O O O Si O O O O O O O Si O Si O Si O Si Si O O Si O Si O O O O O Si O O Si O Si Si O O Si O O O O Si Si O O O Si O Si O O O O O O O O Si O Si Si O O O O O Hf O O Hf Hf Hf O O Hf O O O O O Hf O O Hf Hf Hf Hf O O O O O Hf O Hf O O O Hf O O O O O O O Hf Hf Hf Hf Hf O Hf Hf O O O O O O Hf O O Hf O O O Hf O O Hf O O O O Ce O O Ce O O Be Be O Be O O O Ce Ce O O Be O", "tags": "10101110010010010110101010010010010000111011101000000100111001110110001011212111111121122221121212111121122121122222111111212111111121111221111111111111111111111111", "positions_angstrom": [[3.663, 1.581, 10.209], [4.858, 1.587, 7.756], [5.011, 6.855, 9.622], [4.294, 5.002, 6.835], [10.023, 3.71, 12.451], [3.936, 2.219, 11.698], [9.722, 9.498, 15.718], [9.667, 4.363, 6.239], [8.791, 8.791, 8.382], [0.198, 2.367, 13.058], [9.619, 6.216, 7.902], [8.195, 3.984, 6.86], [4.644, 5.815, 10.824], [8.882, 0.385, 5.288], [7.023, 5.058, 6.504], [9.685, 3.435, 10.856], [2.601, 3.229, 6.023], [3.369, 1.141, 12.741], [7.518, 2.048, 10.384], [2.325, 1.642, 6.124], [4.372, 7.21, 15.784], [7.65, 1.052, 6.134], [2.527, 6.304, 12.076], [9.894, 7.629, 8.639], [3.713, 9.327, 11.539], [5.708, 5.776, 7.092], [1.197, 8.036, 6.363], [7.328, 4.604, 10.752], [0.794, 8.129, 7.96], [0.125, 5.529, 6.809], [5.746, 8.129, 10.253], [8.999, 10.402, 8.388], [2.305, 1.253, 7.727], [5.826, 8.399, 12.815], [0.942, 1.291, 5.381], [7.701, 0.554, 7.686], [5.988, 5.991, 8.679], [3.509, 1.893, 8.634], [7.775, 1.04, 12.812], [6.025, 0.011, 11.144], [3.755, 5.291, 12.079], [0.524, 9.231, 5.51], [5.308, 9.098, 11.471], [2.833, 10.077, 12.703], [0.56, 4.885, 12.78], [8.339, 3.732, 8.457], [1.253, 6.313, 13.054], [3.242, 3.494, 8.643], [4.696, 9.592, 7.2], [5.389, 7.23, 6.43], [7.774, 2.646, 6.081], [4.857, 0.524, 6.499], [4.173, 8.086, 7.108], [8.219, 6.706, 12.282], [3.883, 7.493, 8.601], [3.593, 0.827, 5.515], [8.226, 3.479, 10.05], [2.205, 1.314, 15.312], [9.431, 7.621, 11.752], [1.544, 5.079, 7.469], [6.196, 0.616, 5.6], [8.658, 4.003, 13.265], [3.342, 3.726, 11.864], [9.897, 7.416, 10.233], [0.556, 6.672, 5.742], [9.437, 0.291, 9.906], [1.746, 6.58, 14.557], [10.387, 0.167, 5.868], [2.803, 8.039, 6.247], [2.924, 4.26, 7.238], [6.726, 1.364, 11.623], [10.269, 0.291, 7.478], [7.412, 6.197, 19.304], [8.388, 1.001, 20.872], [5.998, 4.5, 21.888], [4.909, 2.752, 20.439], [1.723, 6.246, 22.865], [4.974, 6.28, 20.367], [9.116, 9.658, 17.279], [1.639, 6.18, 18.965], [8.752, 6.076, 16.037], [6.516, 2.862, 16.668], [5.548, 2.444, 12.024], [8.41, 7.977, 20.877], [9.408, 0.997, 22.643], [0.759, 9.164, 15.651], [0.237, 0.623, 19.312], [5.996, 0.999, 21.896], [8.194, 2.747, 22.99], [3.053, 7.998, 22.827], [6.886, 6.252, 21.27], [7.516, 9.681, 19.215], [1.796, 2.51, 17.452], [1.723, 9.743, 22.869], [3.983, 8.012, 21.012], [6.887, 2.748, 21.271], [1.136, 2.502, 19.239], [8.192, 6.242, 22.986], [0.438, 4.489, 19.412], [9.141, 8.01, 15.144], [2.452, 4.239, 15.622], [0.259, 8.087, 19.204], [9.41, 4.498, 22.63], [7.441, 7.573, 17.103], [2.519, 8.24, 15.698], [3.049, 0.996, 22.816], [10.472, 2.74, 21.927], [7.178, 6.314, 14.614], [6.886, 9.75, 21.274], [8.453, 4.487, 20.886], [2.454, 6.197, 21.036], [8.192, 9.744, 22.996], [10.471, 6.245, 21.93], [10.47, 9.743, 21.938], [5.996, 7.999, 21.897], [0.683, 4.493, 23.703], [3.934, 4.519, 20.899], [3.981, 1.022, 20.969], [8.685, 1.011, 18.823], [8.871, 4.436, 18.859], [3.299, 0.982, 17.0], [7.086, 2.207, 15.007], [9.408, 7.998, 22.639], [8.728, 7.902, 18.797], [3.051, 4.499, 22.815], [7.107, 9.802, 15.026], [2.908, 7.855, 19.263], [2.461, 9.728, 21.014], [4.497, 2.651, 16.895], [1.852, 6.557, 17.019], [6.598, 9.651, 17.044], [4.924, 9.776, 20.506], [0.683, 0.998, 23.712], [7.487, 8.216, 13.835], [2.394, 2.791, 20.942], [2.923, 0.95, 19.127], [9.731, 2.656, 18.152], [1.722, 2.745, 22.863], [0.682, 7.992, 23.71], [9.581, 6.207, 17.92], [1.665, 9.543, 19.119], [7.233, 1.094, 17.405], [7.454, 2.817, 19.268], [3.234, 4.899, 18.966], [1.29, 10.159, 12.188], [6.891, 4.966, 12.765], [10.421, 4.953, 15.668], [5.325, 8.427, 18.187], [0.822, 2.734, 15.452], [4.649, 5.429, 13.448], [7.772, 4.499, 17.005], [3.837, 3.928, 16.261], [7.784, 0.845, 14.501], [3.029, 9.278, 14.076], [1.484, 5.549, 15.803], [2.518, 9.577, 17.321], [5.118, 4.826, 16.079], [9.383, 0.37, 14.852], [5.292, 6.539, 17.83], [9.918, 0.504, 11.984], [4.929, 0.003, 16.547], [0.264, 7.477, 12.627], [4.729, 5.918, 15.0], [8.792, 9.036, 12.292]]}, "structure_after_r2SCAN": {"cell_angstrom": [10.5, 10.5, 29.0], "elements": "O O Si O Si Si Si O O O O Si O O O O O O O Si O Si O Si O Si Si O O Si O Si O O O O O Si O O Si O Si Si O O Si O O O O Si Si O O O Si O Si O O O O O O O O Si O Si Si O O O O O Hf O O Hf Hf Hf O O Hf O O O O O Hf O O Hf Hf Hf Hf O O O O O Hf O Hf O O O Hf O O O O O O O Hf Hf Hf Hf Hf O Hf Hf O O O O O O Hf O O Hf O O O Hf O O Hf O O O O Ce O O Ce O O Be Be O Be O O O Ce Ce O O Be O", "tags": "10101110010010010110101010010010010000111011101000000100111001110110001011212111111121122221121212111121122121122222111111212111111121111221111111111111111111111111", "positions_angstrom": [[3.605, 1.579, 10.206], [4.858, 1.587, 7.756], [5.004, 6.857, 9.607], [4.294, 5.002, 6.835], [9.888, 3.779, 12.421], [3.831, 2.269, 11.671], [9.559, 9.52, 15.584], [9.667, 4.363, 6.239], [8.791, 8.791, 8.382], [0.093, 2.472, 13.061], [9.619, 6.216, 7.902], [8.195, 3.984, 6.86], [4.592, 5.818, 10.792], [8.882, 0.385, 5.288], [7.023, 5.058, 6.504], [9.542, 3.362, 10.864], [2.601, 3.229, 6.023], [3.284, 1.189, 12.72], [7.338, 2.064, 10.268], [2.325, 1.642, 6.124], [4.222, 7.259, 15.675], [7.65, 1.052, 6.134], [2.394, 6.356, 11.916], [9.894, 7.629, 8.639], [3.574, 9.386, 11.429], [5.708, 5.776, 7.092], [1.197, 8.036, 6.363], [7.245, 4.612, 10.728], [0.794, 8.129, 7.96], [0.125, 5.529, 6.809], [5.702, 8.151, 10.237], [8.999, 10.402, 8.388], [2.305, 1.253, 7.727], [5.614, 8.409, 12.766], [0.942, 1.291, 5.381], [7.701, 0.554, 7.686], [5.988, 5.991, 8.679], [3.509, 1.893, 8.634], [7.656, 1.138, 12.727], [5.9, 0.039, 11.121], [3.618, 5.335, 11.998], [0.524, 9.231, 5.51], [5.166, 9.13, 11.409], [2.729, 10.137, 12.625], [0.378, 5.017, 12.588], [8.339, 3.732, 8.457], [1.132, 6.405, 12.919], [3.242, 3.494, 8.643], [4.696, 9.592, 7.2], [5.389, 7.23, 6.43], [7.774, 2.646, 6.081], [4.857, 0.524, 6.499], [4.173, 8.086, 7.108], [8.111, 6.739, 12.24], [3.883, 7.493, 8.601], [3.593, 0.827, 5.515], [8.115, 3.467, 10.022], [1.933, 1.347, 15.23], [9.306, 7.683, 11.712], [1.544, 5.079, 7.469], [6.196, 0.616, 5.6], [8.535, 4.073, 13.257], [3.206, 3.766, 11.797], [9.845, 7.401, 10.228], [0.556, 6.672, 5.742], [9.366, 0.332, 9.909], [1.663, 6.612, 14.413], [10.387, 0.167, 5.868], [2.803, 8.039, 6.247], [2.924, 4.26, 7.238], [6.592, 1.409, 11.544], [10.269, 0.291, 7.478], [7.186, 6.233, 19.146], [8.127, 1.07, 20.71], [5.745, 4.555, 21.729], [4.667, 2.807, 20.28], [1.471, 6.302, 22.706], [4.736, 6.334, 20.21], [8.985, 9.691, 17.147], [1.416, 6.236, 18.814], [8.566, 6.123, 15.911], [6.321, 2.908, 16.572], [5.44, 2.506, 11.976], [8.153, 8.032, 20.718], [9.156, 1.053, 22.484], [0.581, 9.16, 15.409], [0.0, 0.675, 19.176], [5.744, 1.055, 21.736], [7.942, 2.803, 22.83], [2.8, 8.053, 22.667], [6.633, 6.308, 21.111], [7.292, 9.738, 19.049], [1.61, 2.603, 17.36], [1.471, 9.799, 22.709], [3.738, 8.07, 20.856], [6.634, 2.804, 21.111], [0.899, 2.557, 19.12], [7.94, 6.297, 22.826], [0.199, 4.547, 19.276], [8.933, 8.045, 15.031], [2.282, 4.296, 15.52], [0.029, 8.129, 19.079], [9.158, 4.554, 22.471], [7.236, 7.631, 16.959], [2.361, 8.293, 15.587], [2.796, 1.051, 22.657], [10.219, 2.795, 21.767], [6.95, 6.355, 14.504], [6.634, 9.805, 21.114], [8.194, 4.518, 20.73], [2.209, 6.246, 20.879], [7.939, 9.799, 22.836], [10.218, 6.301, 21.77], [10.218, 9.799, 21.779], [5.743, 8.055, 21.738], [0.431, 4.548, 23.543], [3.69, 4.574, 20.755], [3.738, 1.075, 20.826], [8.466, 1.054, 18.671], [8.646, 4.491, 18.718], [3.068, 1.041, 16.884], [6.903, 2.27, 14.905], [9.156, 8.053, 22.479], [8.514, 7.962, 18.654], [2.798, 4.555, 22.655], [6.903, 9.868, 14.894], [2.668, 7.916, 19.113], [2.229, 9.784, 20.868], [4.299, 2.678, 16.746], [1.665, 6.63, 16.878], [6.354, 9.695, 16.905], [4.686, 9.834, 20.345], [0.43, 1.053, 23.553], [7.307, 8.274, 13.724], [2.158, 2.848, 20.793], [2.682, 0.991, 18.99], [9.512, 2.71, 18.014], [1.47, 2.8, 22.704], [0.429, 8.048, 23.551], [9.375, 6.264, 17.779], [1.423, 9.594, 18.984], [7.042, 1.109, 17.232], [7.186, 2.883, 19.064], [3.008, 4.954, 18.81], [1.183, 10.248, 12.13], [6.744, 4.991, 12.717], [10.264, 5.057, 15.52], [5.114, 8.448, 18.073], [0.603, 2.832, 15.406], [4.49, 5.471, 13.371], [7.592, 4.544, 16.843], [3.658, 3.975, 16.151], [7.595, 0.897, 14.407], [2.926, 9.323, 13.981], [1.34, 5.615, 15.66], [2.244, 9.649, 17.175], [4.955, 4.863, 15.977], [9.198, 0.383, 14.714], [5.106, 6.556, 17.71], [9.81, 0.578, 12.001], [4.682, 0.021, 16.432], [0.144, 7.608, 12.596], [4.614, 5.976, 14.902], [8.618, 9.094, 12.203]]}, "run_times": ["melt and quench of 2 cells with the learned potential PET-MAD, 64 runs (164 atoms): 2,115 to 5,025 s each on 4 vCPUs (AMD EPYC, Intel Xeon).", "r²SCAN relaxation, 128 runs (164 atoms): 393 to 2,494 s each on 16 vCPUs (AMD EPYC, Intel Xeon).", "HSE06 single point, 4 runs (164 atoms): 397 to 763 s each on 16 vCPUs (AMD EPYC)."]}